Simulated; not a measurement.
{"formula": "Na2CuAs", "space_group": "Cmcm", "property": "Seebeck coefficient against doping and temperature", "of": {"carriers": "holes"}, "method": {"name": "Boltzmann equation at a constant relaxation time, on r²SCAN's bands with spin–orbit coupling", "program": "The DFT code and BoltzTraP2 26.3.1", "known_error": "In our tests on 18 doped crystals with gaps under 1 eV in r²SCAN, it missed 76 measured coefficients by 24 μV/K in the median, and nine in ten by under 100."}, "notes": ["BoltzTraP2 interpolated the bands from 392 k-points that symmetry leaves distinct, and misses further points near the edges by about 1 meV.", "Each mass is that of one parabolic band with as many holes and the same conductivity or Seebeck coefficient. Those are of the holes alone, and count the undoped crystal's own among them.", "The values without an axis are for grains of all orientations side by side.", "While one sign of carrier conducts, the coefficient depends on how the relaxation time changes with energy, and not on its length. The second set of values has scattering in proportion to the density of states, which in doped crystals missed measurements by more, nearly always falling short, and sometimes had the wrong sign.", "The highest power factor is sought among the dopings of 10¹⁷ to 10²¹ per cm³ that give the coefficient the carriers' own sign, and leave the Fermi level within 0.5 eV of the gap.", "Doping only moves the Fermi level in the static crystal's bands, which is crude at 10²¹ per cm³. Phonon drag and polarons are left out, and whether the crystal can be so doped or so heated isn't calculated."], "caution": "Some of these results are doubtful; see the notes after them.", "values": {"net_doping_per_cm3": [1e+18, 1e+19, 1e+20, 1e+21], "seebeck_coefficient_microvolt_per_K": {"300 K": [553, 362, 201, 54], "600 K": [668, 471, 278, 100], "900 K": [184, 505, 321, 135]}, "seebeck_coefficient_with_scattering_by_density_of_states_microvolt_per_K": {"300 K": [407, 217, 86, 36], "600 K": [556, 365, 189, 67], "900 K": [-243, 396, 251, 92]}, "seebeck_coefficient_by_axis_microvolt_per_K": {"a": {"300 K": [470, 279, 125, 46], "600 K": [604, 408, 224, 99], "900 K": [123, 471, 294, 140]}, "b": {"300 K": [528, 337, 180, 59], "600 K": [656, 461, 270, 109], "900 K": [32, 504, 330, 156]}, "c": {"300 K": [596, 403, 224, 54], "600 K": [682, 485, 288, 99], "900 K": [223, 510, 324, 131]}}, "conductivity_over_relaxation_time_1e18_per_ohm_m_s": {"300 K": [0.04, 0.4, 3.9, 32], "600 K": [0.035, 0.35, 3.5, 29], "900 K": [0.062, 0.31, 3.0, 26]}, "conductivity_over_relaxation_time_by_axis_1e18_per_ohm_m_s": {"a": {"300 K": [0.032, 0.3, 2.0, 7.4], "600 K": [0.015, 0.15, 1.3, 7.5], "900 K": [0.022, 0.1, 0.97, 7.2]}, "b": {"300 K": [0.017, 0.17, 1.5, 10], "600 K": [0.013, 0.13, 1.2, 10], "900 K": [0.026, 0.11, 1.1, 9.5]}, "c": {"300 K": [0.071, 0.73, 8.2, 78], "600 K": [0.078, 0.78, 7.9, 71], "900 K": [0.14, 0.72, 7.0, 62]}}, "undoped_seebeck_coefficient_microvolt_per_K": {"600 K": -320, "900 K": -254}, "undoped_seebeck_coefficient_with_scattering_by_density_of_states_microvolt_per_K": {"600 K": -636, "900 K": -447}, "undoped_seebeck_coefficient_by_axis_microvolt_per_K": {"a": {"600 K": -287, "900 K": -299}, "b": {"600 K": -470, "900 K": -376}, "c": {"600 K": -294, "900 K": -218}}, "undoped_conductivity_over_relaxation_time_1e18_per_ohm_m_s": {"600 K": 0.002, "900 K": 0.066}, "undoped_conductivity_over_relaxation_time_by_axis_1e18_per_ohm_m_s": {"a": {"600 K": 0.00076, "900 K": 0.024}, "b": {"600 K": 0.00093, "900 K": 0.033}, "c": {"600 K": 0.0043, "900 K": 0.14}}, "undoped_carriers_of_each_sign_per_cm3": {"600 K": 1.7e+16, "900 K": 6.1e+17}, "fermi_level_below_the_valence_band_top_eV": {"300 K": [-0.08, -0.02, 0.06, 0.19], "600 K": [-0.25, -0.13, 0.0, 0.18], "900 K": [-0.42, -0.26, -0.08, 0.15]}, "conductivity_mass_in_electron_masses": {"300 K": [0.7, 0.71, 0.72, 0.89], "600 K": [0.8, 0.8, 0.81, 0.96], "900 K": [0.92, 0.92, 0.93, 1.1]}, "seebeck_mass_in_electron_masses": {"300 K": [1.6, 1.7, 2.1, 1.8], "600 K": [1.9, 2.0, 2.0, 1.8], "900 K": [1.9, 1.9, 1.9, 1.8]}, "highest_power_factor_over_relaxation_time_1e10_W_per_m_K2_s": {"300 K": 19, "600 K": 37, "900 K": 51}, "doping_at_that_power_factor_per_cm3": {"300 K": 2e+20, "600 K": 4e+20, "900 K": 6e+20}, "seebeck_coefficient_at_that_power_factor_microvolt_per_K": {"300 K": 144, "600 K": 167, "900 K": 173}, "gap_of_these_bands_eV": 0.85}, "structure": {"cell": {"a": 8.806, "b": 7.154, "c": 5.255}, "sites": [["Na", "8g", 0.1741, 0.3545, 0.25], ["Cu", "4a", 0, 0, 0], ["As", "4c", 0, 0.7324, 0.25]], "relaxed_in": "r²SCAN", "starting_structure": "a calculated one from the Materials Project"}, "ground_state": {"method": "r²SCAN", "program": "dft", "energy_above_hull_meV_per_atom": 0, "magnetic_order": "none"}, "notes_on_the_results": {"notes": ["The undoped crystal's own electrons and holes change the coefficient by 10 μV/K or more up to 10¹⁹ per cm³ at 900 K, and the second set's often at heavier doping and lower temperature too. Those values hang on the gap, and on giving electrons and holes the same relaxation time. r²SCAN usually makes a gap too narrow. HSE06 gives these bands a gap of 1.27 eV.", "The bands have a gap of 0.85 eV, against a gap of 0.86 eV without spin–orbit coupling.", "Within 0.3 eV of their top, the valence bands have maxima at the zone-boundary point k = (1, 0, 0) (one valley), at a point near k = (0, 0.56, 0) (2 valleys, 0.07 eV lower) and at a point near k = (0.01, 0.76, 0) (2 valleys, 0.19 eV lower). Here k is in the reciprocal axes of the conventional cell. Valleys with a barrier of under 15 meV between them count as one.", "The undoped values hang on the gap, and the coefficient above all on the assumption that electrons and holes have the same relaxation time. At 600 K they hold only for a perfect crystal, since a real one's defects can outnumber so few carriers. At 300 K the gap is too wide for the sums to give them.", "The remaining notes are on the crystal's structure and ground state.", "At its size, the gap in r²SCAN is typically 20 to 40% too narrow, by our tests, and can be under half the real one."]}, "run_times": {"this_property": ["r²SCAN+SOC single point with band energies, 4 runs (8 atoms, 120 k-points): from 16 s (bands at 48 k-points) to 40 s (bands at 117 k-points) on 16 vCPUs (Intel Xeon), summing to 1.7 min.", "BoltzTraP2, band interpolation and Boltzmann transport (8 atoms, 7 bands, 392 irreducible k-points): 15 s on 4 vCPUs (AMD EPYC).", "BoltzTraP2, band interpolation and search for valleys (8 atoms, 7 bands, 392 irreducible k-points): 11 s on 4 vCPUs (AMD EPYC).", "Together these used 28 vCPU-minutes."]}}